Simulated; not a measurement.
{"material": "amorphous Zr₉₀La₁₀ oxynitride with 39% N", "nominal_atomic_percent": {"La": 3.8, "N": 24.18, "O": 37.82, "Zr": 34.2}, "how_its_cells_were_made": "The learned potential PET-MAD-S 1.6 cooled 6 melts of about 100 atoms (starting temperature 4000 to 4500 K) at 88 to 890 K/ps, with its pressure corrected to DFT's, to 45% of their starting temperature, and then to 300 K in a few ps. VASP, in r²SCAN+rVV10 without spin, then relaxed each glass's atoms and volume at 0 K. Springs kept the hot anions from pairing. So fast a quench leaves more disorder than a real glass has, and the composition may really crystallise or unmix.", "cell": "Number 4 of 6. One cell's values scatter about the glass's.", "atoms_in_the_cell": {"La": 3, "N": 25, "O": 37, "Zr": 35}, "structure": {"method": "A learned potential's quench, last relaxed in r²SCAN+rVV10 by our DFT code.", "cubic_cell_side_angstrom": 11.069, "positions_angstrom": {"La": [[2.07, 2.96, 5.83], [3.1, 8.36, 1.46], [4.63, 6.79, 7.78]], "N": [[4.48, 0.66, 9.27], [6.27, 5.79, 3.4], [9.08, 2.51, 3.05], [0.63, 2.11, 7.88], [0.33, 5.13, 9.43], [0.63, 6.86, 3.08], [5.22, 4.76, 6.47], [8.18, 6.88, 7.34], [8.97, 1.16, 5.9], [8.7, 4.5, 5.16], [10.78, 7.22, 5.87], [8.8, 4.27, 8.54], [5.97, 6.01, 0.2], [6.25, 5.13, 8.8], [0.38, 4.19, 4.28], [0.88, 2.56, 10.76], [3.09, 1.01, 4.44], [3.48, 2.22, 7.44], [5.38, 9.12, 3.21], [6.79, 3.55, 1.47], [5.27, 9.1, 0.19], [1.01, 4.69, 1.43], [9.16, 2.95, 0.1], [7.89, 11.03, 2.64], [5.34, 7.62, 5.45]], "O": [[2.63, 6.09, 5.15], [6.83, 0.64, 11.04], [0.45, 1.39, 5.24], [10.43, 10.0, 3.72], [2.37, 7.67, 7.42], [8.95, 7.76, 3.82], [2.6, 9.14, 4.35], [5.62, 0.19, 5.24], [4.03, 3.22, 1.51], [1.64, 6.83, 0.25], [8.28, 9.05, 9.69], [6.32, 2.26, 7.52], [3.62, 6.21, 2.44], [0.8, 10.88, 9.65], [9.97, 10.93, 0.6], [0.62, 1.54, 2.4], [5.02, 0.79, 1.94], [9.32, 1.05, 8.86], [9.41, 5.24, 2.32], [0.6, 9.96, 5.91], [7.62, 8.52, 1.56], [1.66, 10.18, 2.03], [6.67, 10.74, 8.05], [10.9, 7.94, 9.1], [3.47, 3.13, 9.97], [6.16, 2.82, 9.98], [4.25, 9.83, 7.16], [8.64, 6.31, 10.55], [2.91, 8.7, 9.93], [2.9, 0.76, 0.12], [3.62, 3.9, 4.02], [6.44, 2.44, 4.08], [6.03, 8.24, 8.86], [7.73, 9.43, 5.48], [10.35, 8.43, 0.63], [9.58, 9.73, 7.5], [3.09, 5.61, 9.19]], "Zr": [[7.41, 4.55, 10.47], [9.67, 6.22, 8.82], [5.16, 5.02, 1.68], [1.62, 7.79, 5.62], [10.7, 3.2, 1.67], [1.71, 7.18, 9.29], [10.17, 9.69, 9.9], [10.13, 5.95, 4.37], [6.88, 7.77, 10.81], [1.91, 5.2, 3.21], [10.85, 6.5, 1.29], [1.01, 0.5, 0.7], [7.51, 0.63, 4.59], [4.65, 5.64, 4.81], [9.93, 2.77, 4.85], [9.37, 9.59, 2.1], [4.47, 9.5, 5.03], [4.56, 9.7, 9.4], [7.67, 4.19, 3.31], [4.47, 2.1, 3.43], [2.29, 1.53, 9.16], [6.18, 10.18, 1.68], [7.97, 1.83, 1.33], [7.32, 1.24, 9.06], [1.38, 10.99, 4.01], [7.64, 8.9, 7.64], [4.71, 1.76, 0.12], [1.89, 4.44, 10.62], [10.59, 0.54, 7.04], [4.87, 0.78, 7.13], [7.47, 4.94, 7.06], [4.91, 3.6, 8.41], [6.82, 7.81, 3.92], [9.82, 8.98, 5.43], [10.38, 3.02, 9.32]]}}, "density": {"method": "The volume that VASP's r²SCAN+rVV10 gave after the learned potential's quench.", "known_error": "It was 4% from the measured density (root mean square) in 45 oxide glasses and dense films.", "g_per_cm3": 5.57}, "thermal_conductivity": {"method": "Calculated by the harmonic theory of Allen and Feldman, in r²SCAN+rVV10 without spin, by our plane-wave PAW DFT code. That relaxed the cell's atoms again at its volume, to 0.003 eV/Å, and found its force constants by perturbation theory, at 500 eV and Γ. They were interpolated to 4×4×4 wavevectors, with the long-ranged forces of the Born charges. A mode's diffusivity sums its couplings to the others by the heat flux, and we gave that sum's delta function a Gaussian's standard deviation of 1.1 meV, which is four spacings of the lower half of the modes. The modes have Bose–Einstein statistics, and the structure is frozen at every temperature. Anharmonicity, the long free paths of sound waves, any electrons' heat and a film's interfaces are left out.", "known_error": "It usually reads low, and it failed its check on films. For about 55 bulk oxide glasses at room temperature, it gave a median 0.8 of the measured value, and 0.65 to 1.1 for eight in ten. About a quarter of those were measured as diffusivities, which we multiplied by our own heat capacities. For 19 oxide and nitride films the median was 0.8 too, but that range was 0.5 to 1.6, and it predicted the changes between one laboratory's films no better than assuming none. In–Zn and In–Ga–Zn oxides read 0.45 to 0.75, and no oxide of Hf or Zr could be checked. Other temperatures are nearly unchecked, and the cold values can be much lower still, as Si₃N₄'s was at 100 K.", "at_300_k_w_per_m_k": 0.905, "along_x_y_and_z_at_300_k_w_per_m_k": [0.937, 0.915, 0.863], "by_temperature_w_per_m_k": {"100 K": 0.447, "150 K": 0.626, "200 K": 0.753, "250 K": 0.843, "300 K": 0.905, "400 K": 0.982, "500 K": 1.02, "600 K": 1.05}}, "dielectric_response": {"method": "Perturbation theory in r²SCAN+rVV10 by our DFT code, on a shifted 2×2×2 mesh, with the ions' part from the harmonic modes at Γ. One soft mode can dominate that part in a cell.", "known_error": "These weren't themselves checked against measurements. In 356 oxide cells both constants were a median 2% above those of a method in VASP, whose static constant erred by about 25% against measured oxides. That one was 1.6 to 1.8 times too high for five of nine films with much La or Zr, and only 0.4 to 0.6 of the four highest measured constants, those of Nb₂O₅, SrTa₂O₆, LaLuO₃ and a bismuth borate.", "electronic_dielectric_constant": 6.05, "static_dielectric_constant": 29.3, "mean_born_charges_e": {"La": 4.33, "N": -3.4, "O": -2.79, "Zr": 5.0}}, "notes_on_the_results": {"remarks": ["1 of the 6 melts showed Bragg peaks at first, and ended amorphous only when cooled again, faster."]}, "run_times": ["r²SCAN+rVV10 relaxation, perturbation theory with a field and Allen–Feldman sums in our DFT code (100 atoms): 618 s on 16 vCPUs (AMD EPYC)."]}